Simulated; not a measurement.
{"series": "the step X• + HCl → X–Cl + H (X is the site's own atom), at the dangling bonds in a stack of SiO₂ on Si(001) (model 3)", "what_changes": "the site", "about": "These values are gathered from the members' own records, and the series may have further members that aren't given here. A pair of members is compared in the methods that have both. The methods disagree on it if two put it in opposite orders, each by more than any stated margin, and it's otherwise too close to tell if one is within that margin. Signs are counted likewise. A percentage is null where the mean size is within the margin. Agreement between methods doesn't show that they're right.", "quantities": [{"quantity": "the barrier from the start, in eV", "methods_and_checks": ["Plane-wave PAW DFT, with waves that fade out about a cutoff of 510 eV and end at 561, the one k-point (¼, ¼, ¼) and 0.01 eV of Gaussian smearing. A learned potential proposed each route, and r²SCAN and HSE06 each relaxed its ends and its elastic band, unless a member's note says otherwise. The other hybrids are single points on HSE06's path, and the other functionals on r²SCAN's. Each member has its own lowest route, so the partner atoms can differ, as well as what the series changes. A route has a start and an end. Each is this route's own local minimum, with the reactants or the products side by side, and their lowest form can lie well under it. A site alone was relaxed once from the clean stack's structure, with no search for lower forms. Against 10 measured activation energies of H₂'s reaction with dangling bonds and of the H's loss, with zero-point terms, HSE06 was 0.35 eV off on average (16% of their size). That missed our marks, but beat predicting no change between like cases. The others' mean misses were: HISS 0.36 eV (17%), r²SCAN 0.39 eV (18%). At the Si and Ge of a channel, its barriers counted from H₂ in the gas were on average 0.33 eV too low (21%), and its energies to free an H atom 0.48 eV too high (18%). Some of the measured barriers count from H₂ dissolved in the oxide, which could move that first error by 0.1 eV (6%) either way. Those are all in Si, SiGe, SiC or SiO₂, and no other material's, passivant's or step's energy was checked. On SiO₂ on Si(001) (model 3): The disorder of so small a cell leaves a built-in field of about 0.5 V/nm in the film, in HSE06, which shifts its levels with depth."], "members": [{"member": "a dangling bond on Si, backed by three O, at H113, 3.6 Å into the amorphous SiO₂ from interface 2, Si(001) under SiO₂", "note": "In HSE06 and r²SCAN the H that is given off ends bonded to Si1, and not as a free atom.", "HSE06": 0.42, "HISS": 0.44, "LC-ωPBE": 0.41, "r²SCAN": 0.4, "r²SCAN+rVV10": 0.39, "RPBE": 0.44}, {"member": "a dangling bond on Si, backed by three Si, at H110, 0.8 Å into the Si from interface 2, Si(001) under SiO₂", "note": "In HSE06 and r²SCAN the start reacted as it relaxed, so it was relaxed again with Si7–Cl209 held apart, at about a learned potential's distance. It is no minimum, and energies that count from it depend on that distance. In HSE06 and r²SCAN the H that is given off ends bonded to Si7 and Si16, and not as a free atom. In HSE06 and r²SCAN an atom over 5 Å away moves by over 0.4 Å between the ends, so the energies may include a change in the stack itself.", "HSE06": 0.58, "HISS": 0.55, "LC-ωPBE": 0.5, "r²SCAN": 0.51, "r²SCAN+rVV10": 0.51, "RPBE": 0.59}], "agreement": {"margin": 0.05, "all methods": {"on_each_member's_sign": {"agree": 2, "disagree": 0}, "on_each_pair's_order": {"agree": 1, "disagree": 0}}, "HISS against HSE06": {"on_each_member's_sign": {"agree": 2, "disagree": 0}, "on_each_pair's_order": {"agree": 1, "disagree": 0}, "mean_difference": -0.005, "mean_absolute_difference_as_percent_of_the_mean_size": 5.0, "mean_absolute_difference_in_changes_between_members_as_percent_of_their_mean_size": 31.2}, "LC-ωPBE against HSE06": {"on_each_member's_sign": {"agree": 2, "disagree": 0}, "on_each_pair's_order": {"agree": 1, "disagree": 0}, "mean_difference": -0.045, "mean_absolute_difference_as_percent_of_the_mean_size": 9.0, "mean_absolute_difference_in_changes_between_members_as_percent_of_their_mean_size": 43.7}, "r²SCAN against HSE06": {"on_each_member's_sign": {"agree": 2, "disagree": 0}, "on_each_pair's_order": {"agree": 1, "disagree": 0}, "mean_difference": -0.045, "mean_absolute_difference_as_percent_of_the_mean_size": 9.0, "mean_absolute_difference_in_changes_between_members_as_percent_of_their_mean_size": 31.2}, "r²SCAN+rVV10 against HSE06": {"on_each_member's_sign": {"agree": 2, "disagree": 0}, "on_each_pair's_order": {"agree": 1, "disagree": 0}, "mean_difference": -0.05, "mean_absolute_difference_as_percent_of_the_mean_size": 10.0, "mean_absolute_difference_in_changes_between_members_as_percent_of_their_mean_size": 25.0}, "RPBE against HSE06": {"on_each_member's_sign": {"agree": 2, "disagree": 0}, "on_each_pair's_order": {"agree": 1, "disagree": 0}, "mean_difference": 0.015, "mean_absolute_difference_as_percent_of_the_mean_size": 3.0, "mean_absolute_difference_in_changes_between_members_as_percent_of_their_mean_size": 6.3}}}, {"quantity": "the top's height over the separated reactants, with the site neutral, any molecule in the gas and any carrier at the band edge of Si, in eV", "methods_and_checks": ["Plane-wave PAW DFT, with waves that fade out about a cutoff of 510 eV and end at 561, the one k-point (¼, ¼, ¼) and 0.01 eV of Gaussian smearing. A learned potential proposed each route, and r²SCAN and HSE06 each relaxed its ends and its elastic band, unless a member's note says otherwise. The other hybrids are single points on HSE06's path, and the other functionals on r²SCAN's. Each member has its own lowest route, so the partner atoms can differ, as well as what the series changes. A route has a start and an end. Each is this route's own local minimum, with the reactants or the products side by side, and their lowest form can lie well under it. A site alone was relaxed once from the clean stack's structure, with no search for lower forms. Against 10 measured activation energies of H₂'s reaction with dangling bonds and of the H's loss, with zero-point terms, HSE06 was 0.35 eV off on average (16% of their size). That missed our marks, but beat predicting no change between like cases. The others' mean misses were: HISS 0.36 eV (17%), r²SCAN 0.39 eV (18%). At the Si and Ge of a channel, its barriers counted from H₂ in the gas were on average 0.33 eV too low (21%), and its energies to free an H atom 0.48 eV too high (18%). Some of the measured barriers count from H₂ dissolved in the oxide, which could move that first error by 0.1 eV (6%) either way. Those are all in Si, SiGe, SiC or SiO₂, and no other material's, passivant's or step's energy was checked. On SiO₂ on Si(001) (model 3): The disorder of so small a cell leaves a built-in field of about 0.5 V/nm in the film, in HSE06, which shifts its levels with depth."], "members": [{"member": "a dangling bond on Si, backed by three O, at H113, 3.6 Å into the amorphous SiO₂ from interface 2, Si(001) under SiO₂", "note": "In HSE06 and r²SCAN the H that is given off ends bonded to Si1, and not as a free atom.", "HSE06": 0.36, "HISS": 0.39, "LC-ωPBE": 0.5, "r²SCAN": 0.13, "r²SCAN+rVV10": -0.11, "RPBE": 0.6}, {"member": "a dangling bond on Si, backed by three Si, at H110, 0.8 Å into the Si from interface 2, Si(001) under SiO₂", "note": "In HSE06 and r²SCAN the start reacted as it relaxed, so it was relaxed again with Si7–Cl209 held apart, at about a learned potential's distance. It is no minimum, and energies that count from it depend on that distance. In HSE06 and r²SCAN the H that is given off ends bonded to Si7 and Si16, and not as a free atom. In HSE06 and r²SCAN an atom over 5 Å away moves by over 0.4 Å between the ends, so the energies may include a change in the stack itself.", "HSE06": 1.61, "HISS": 1.59, "LC-ωPBE": 1.67, "r²SCAN": 1.33, "r²SCAN+rVV10": 1.05, "RPBE": 2.12}], "agreement": {"margin": 0.05, "all methods": {"on_each_member's_sign": {"agree": 1, "disagree": 1}, "on_each_pair's_order": {"agree": 1, "disagree": 0}}, "HISS against HSE06": {"on_each_member's_sign": {"agree": 2, "disagree": 0}, "on_each_pair's_order": {"agree": 1, "disagree": 0}, "mean_difference": 0.005, "mean_absolute_difference_as_percent_of_the_mean_size": 2.5, "mean_absolute_difference_in_changes_between_members_as_percent_of_their_mean_size": 4.0}, "LC-ωPBE against HSE06": {"on_each_member's_sign": {"agree": 2, "disagree": 0}, "on_each_pair's_order": {"agree": 1, "disagree": 0}, "mean_difference": 0.1, "mean_absolute_difference_as_percent_of_the_mean_size": 10.2, "mean_absolute_difference_in_changes_between_members_as_percent_of_their_mean_size": 6.4}, "r²SCAN against HSE06": {"on_each_member's_sign": {"agree": 2, "disagree": 0}, "on_each_pair's_order": {"agree": 1, "disagree": 0}, "mean_difference": -0.255, "mean_absolute_difference_as_percent_of_the_mean_size": 25.9, "mean_absolute_difference_in_changes_between_members_as_percent_of_their_mean_size": 4.0}, "r²SCAN+rVV10 against HSE06": {"on_each_member's_sign": {"agree": 1, "disagree": 1}, "on_each_pair's_order": {"agree": 1, "disagree": 0}, "mean_difference": -0.515, "mean_absolute_difference_as_percent_of_the_mean_size": 52.3, "mean_absolute_difference_in_changes_between_members_as_percent_of_their_mean_size": 7.2}, "RPBE against HSE06": {"on_each_member's_sign": {"agree": 2, "disagree": 0}, "on_each_pair's_order": {"agree": 1, "disagree": 0}, "mean_difference": 0.375, "mean_absolute_difference_as_percent_of_the_mean_size": 38.1, "mean_absolute_difference_in_changes_between_members_as_percent_of_their_mean_size": 21.6}}}, {"quantity": "the reaction energy between the separated reactants and products, in eV", "methods_and_checks": ["Plane-wave PAW DFT, with waves that fade out about a cutoff of 510 eV and end at 561, the one k-point (¼, ¼, ¼) and 0.01 eV of Gaussian smearing. A learned potential proposed each route, and r²SCAN and HSE06 each relaxed its ends and its elastic band, unless a member's note says otherwise. The other hybrids are single points on HSE06's path, and the other functionals on r²SCAN's. Each member has its own lowest route, so the partner atoms can differ, as well as what the series changes. A route has a start and an end. Each is this route's own local minimum, with the reactants or the products side by side, and their lowest form can lie well under it. A site alone was relaxed once from the clean stack's structure, with no search for lower forms. Against 10 measured activation energies of H₂'s reaction with dangling bonds and of the H's loss, with zero-point terms, HSE06 was 0.35 eV off on average (16% of their size). That missed our marks, but beat predicting no change between like cases. The others' mean misses were: HISS 0.36 eV (17%), r²SCAN 0.39 eV (18%). At the Si and Ge of a channel, its barriers counted from H₂ in the gas were on average 0.33 eV too low (21%), and its energies to free an H atom 0.48 eV too high (18%). Some of the measured barriers count from H₂ dissolved in the oxide, which could move that first error by 0.1 eV (6%) either way. Those are all in Si, SiGe, SiC or SiO₂, and no other material's, passivant's or step's energy was checked. On SiO₂ on Si(001) (model 3): The disorder of so small a cell leaves a built-in field of about 0.5 V/nm in the film, in HSE06, which shifts its levels with depth."], "members": [{"member": "a dangling bond on Si, backed by three O, at H113, 3.6 Å into the amorphous SiO₂ from interface 2, Si(001) under SiO₂", "note": "In HSE06 and r²SCAN the H that is given off ends bonded to Si1, and not as a free atom.", "HSE06": -0.37, "HISS": -0.46, "LC-ωPBE": -0.38, "r²SCAN": -0.43, "r²SCAN+rVV10": -0.61, "RPBE": -0.04}, {"member": "a dangling bond on Si, backed by three Si, at H110, 0.8 Å into the Si from interface 2, Si(001) under SiO₂", "note": "In HSE06 and r²SCAN the start reacted as it relaxed, so it was relaxed again with Si7–Cl209 held apart, at about a learned potential's distance. It is no minimum, and energies that count from it depend on that distance. In HSE06 and r²SCAN the H that is given off ends bonded to Si7 and Si16, and not as a free atom. In HSE06 and r²SCAN an atom over 5 Å away moves by over 0.4 Å between the ends, so the energies may include a change in the stack itself.", "HSE06": 1.27, "HISS": 1.15, "LC-ωPBE": 1.14, "r²SCAN": 1.16, "r²SCAN+rVV10": 0.94, "RPBE": 1.78}], "agreement": {"margin": 0.05, "all methods": {"on_each_member's_sign": {"agree": 1, "disagree": 0, "too_close_to_tell": 1}, "on_each_pair's_order": {"agree": 1, "disagree": 0}}, "HISS against HSE06": {"on_each_member's_sign": {"agree": 2, "disagree": 0}, "on_each_pair's_order": {"agree": 1, "disagree": 0}, "mean_difference": -0.105, "mean_absolute_difference_as_percent_of_the_mean_size": 12.8, "mean_absolute_difference_in_changes_between_members_as_percent_of_their_mean_size": 1.8}, "LC-ωPBE against HSE06": {"on_each_member's_sign": {"agree": 2, "disagree": 0}, "on_each_pair's_order": {"agree": 1, "disagree": 0}, "mean_difference": -0.07, "mean_absolute_difference_as_percent_of_the_mean_size": 8.5, "mean_absolute_difference_in_changes_between_members_as_percent_of_their_mean_size": 7.3}, "r²SCAN against HSE06": {"on_each_member's_sign": {"agree": 2, "disagree": 0}, "on_each_pair's_order": {"agree": 1, "disagree": 0}, "mean_difference": -0.085, "mean_absolute_difference_as_percent_of_the_mean_size": 10.4, "mean_absolute_difference_in_changes_between_members_as_percent_of_their_mean_size": 3.0}, "r²SCAN+rVV10 against HSE06": {"on_each_member's_sign": {"agree": 2, "disagree": 0}, "on_each_pair's_order": {"agree": 1, "disagree": 0}, "mean_difference": -0.285, "mean_absolute_difference_as_percent_of_the_mean_size": 34.8, "mean_absolute_difference_in_changes_between_members_as_percent_of_their_mean_size": 5.5}, "RPBE against HSE06": {"on_each_member's_sign": {"agree": 1, "disagree": 0, "too_close_to_tell": 1}, "on_each_pair's_order": {"agree": 1, "disagree": 0}, "mean_difference": 0.42, "mean_absolute_difference_as_percent_of_the_mean_size": 51.2, "mean_absolute_difference_in_changes_between_members_as_percent_of_their_mean_size": 11.0}}}]}